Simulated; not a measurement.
{"film": "amorphous InGaZnO₄ (cooled at 270 K/ps)", "defect": "one H in an oxygen vacancy", "method": "Plane-wave PAW DFT in VASP 6.6.1, with the potentials In_d, Ga_d_GW, Zn, O and H, at 450 eV, in a periodic amorphous cell of about 72 metal atoms, made self-consistent at the one k-point (¼, ¼, ¼). Each run begins with a rough one in PBEsol, which in a charged cell gives a BRMIX warning, as it starts from neutral atoms. Every run is a single point at a structure that r²SCAN relaxed in our DFT code, in a cell that a learned potential had quenched. A defect's structure is a minimum from a search about one site. It needn't be the lowest there, nor its charge the stable one. The cell has one defect for about 100 O, and a uniform background cancels any charge. Its O are matched to the perfect film's by the least movement, which also names any vacant site, and a distance from the defect is from the nearest of that site and its H. r²SCAN and LAK are meta-GGAs, and HSE06 is a screened hybrid. A quadrupole coupling, as NMR sees it, is C_Q = eQV_zz/h, where V_zz is the largest principal value in size of the electric field gradient at the nucleus, with the atoms at rest and no spin. η is that tensor's asymmetry, from 0 to 1, and near 1 the sign of C_Q means little. Q is 2.85783 for ²H, −25.58 for ¹⁷O, 772 for ¹¹⁵In, 107 for ⁷¹Ga and 122 for ⁶⁷Zn, in mb (Pyykkö, Mol. Phys. 116, 1328, 2018), the last good to 8%. The cores are frozen, so their polarisation is left out. The atoms described are any H, any hydroxyl's O, the nearest metal to any H on metal and, where electrons are trapped, the nearby metal or pair of metals whose spheres gain most s electrons in r²SCAN. Beside an H, those must also match the metals that hold the electrons in our DFT code. If that leaves no O or no metal, the most changed one is added, which is that within 4 Å whose 1s level the defect moves most, up or down. In, Ga and Zn count as bonded to O within 2.65, 2.35 and 2.5 Å, and to H within 2.45, 2.2 and 2.25, and H to O within 1.3.", "film's_making": "The film is modelled by 8 cubic, periodic and stoichiometric cells of 168 atoms, with no surface and no hydrogen of their own. A learned potential cooled each from a melt, at 270 K/ps from 1,900 to 700 K, at no pressure. r²SCAN relaxed the cells to zero pressure, though a cube keeps a shear stress of about 1 GPa, and aged them: it put a vacancy (neutral, and +2) or a proton at each O, or a hydride beside each metal atom, relaxed, undid that and relaxed again, and kept any form that was over 0.04 eV lower with no O–O or metal–metal bond. A wider search can still find lower ones. A sputtered or ALD film isn't made so, and its structure may differ.", "known_errors": "Against PySCF's r²SCAN with all electrons in 11 small molecules, the gradients at In, Ga and Zn were on average 10 to 12% too small with the usual potentials, and 2 to 4% with semicore ones, which free the next s and p shells. With either they were about 4% too small at O, and 3% too large at H. In four cells of amorphous InGaZnO₄, semicore potentials raised In's by 10%, Ga's by 9% and Zn's by 4%. No value here is corrected for that. In five defects' cells with the usual potentials, a cutoff of 600 eV or four k-points moved an element's in r²SCAN by under 1% on average. No larger cell was tried, and no second code has repeated a film.", "lab_check": "Against seven measured couplings of Zn, Ga and O in crystalline oxides and hydroxides, r²SCAN's median miss was 20%, which misses our bar of 15%, LAK's 20% and HSE06's 18%. r²SCAN's were 20 to 26% too small at three Ga, 43% at the one Zn, and up to 17% too large at three O. With semicore potentials, which we tried afterwards, its median miss was 18%. We found none at In or H, or in a film.", "series": "Quadrupole couplings: single H atoms in oxygen vacancies in amorphous InGaZnO₄ (cooled at 270 K/ps)", "cell": {"name": "cell 2, site 146", "atoms_with_no_defect": "In24 Ga24 Zn24 O96", "side_Å": 13.05, "film's_density_g/cm³": 5.75}, "charge": "−1", "hydrogen_is": "H on metal", "metals_about_the_vacant_site_in_the_perfect_film": "InGaZn2", "atoms_within_4_Å_of_the_defect_or_described_below,_by_their_numbers_in_this_cell,_xyz_in_Å": "the vacant site: 0.08 -0.33 -0.34; H 167: 0.00 0.00 0.00; Ga 26: -1.10 -0.01 1.09; Zn 63: 2.34 -1.20 -0.34; Zn 59: -1.34 -1.14 -2.27; O 159: -1.49 0.69 -2.33; O 87: -2.78 0.11 0.19; O 88: 2.46 -0.02 -1.78; O 109: -1.21 -1.56 2.04; O 76: 2.45 -0.54 1.37; O 155: 1.57 2.41 0.00; In 21: 1.34 1.71 -2.04; O 79: -1.44 1.47 2.20; Ga 41: -2.74 1.37 -1.18; O 92: 2.20 -2.90 -1.07; In 8: 2.74 1.53 1.49; O 122: -2.07 -2.77 -1.86; O 125: -0.10 -2.01 -3.53; O 113: -2.19 2.95 -0.41; O 94: 1.31 1.61 3.27; Zn 69: 1.62 -3.03 -2.86", "about_this_form": ["In r²SCAN this form's highest filled level lies over the conduction edge or within 0.3 eV of it, so in a larger cell the band may take its electrons.", "Its H is bonded as at charge +1, and metals nearby trap the two further electrons. Except in Ga-rich films with no In, such forms nearly always lie over their site's form at +1 in HSE06, even with the Fermi level at the conduction edge."], "nuclei": [{"nucleus": "²H of atom 167", "is": "an H on metal", "neighbours_(and_how_many_O_each_metal_has)": "Ga at 1.55 Å (3 O); nearest O at 2.79 and 2.84 Å", "C_Q_MHz": {"r²SCAN": 0.079, "LAK": 0.083, "HSE06": 0.08}, "η": {"r²SCAN": 0.01, "LAK": 0.01, "HSE06": 0.01}}, {"nucleus": "¹⁷O of atom 159", "is": "the most changed O within 4 Å", "neighbours_(and_how_many_O_each_metal_has)": "Ga at 1.83 Å (4 O), Zn at 1.83 Å (3 O), Zn at 1.94 Å (4 O)", "from_the_defect_Å": 2.72, "in_the_perfect_film": "Ga at 1.87 Å (4 O), Zn at 1.91 Å (4 O), Zn at 2.07 Å (4 O), In at 2.39 Å (5 O)", "moved_from_there_Å": 0.28, "in_the_perfect_film_in_r²SCAN": {"C_Q_MHz": 1.75, "η": 0.59}, "C_Q_MHz": {"r²SCAN": 4.31, "LAK": 4.04, "HSE06": 4.51}, "η": {"r²SCAN": 0.48, "LAK": 0.52, "HSE06": 0.45}}, {"nucleus": "⁷¹Ga of atom 26", "is": "the nearest metal to an H on metal", "neighbours": "O at 1.82, 1.87 and 1.91 Å; H at 1.55 Å; nearest metal Ga at 3.12 Å", "from_the_defect_Å": 1.55, "in_the_perfect_film": "O at 1.80, 1.84, 1.85 and 1.91 Å; nearest metal Zn at 3.11 Å", "moved_from_there_Å": 0.07, "in_the_perfect_film_in_r²SCAN": {"C_Q_MHz": 19.8, "η": 0.18}, "C_Q_MHz": {"r²SCAN": -24.2, "LAK": -24.0, "HSE06": -24.8}, "η": {"r²SCAN": 0.97, "LAK": 0.99, "HSE06": 0.99}}, {"nucleus": "¹¹⁵In of atom 21", "is": "a metal with a share of the trapped electrons", "neighbours": "O at 2.07, 2.17 and 2.43 Å; nearest metal Zn at 2.87 Å", "from_the_defect_Å": 2.94, "in_the_perfect_film": "O at 2.05, 2.05, 2.11, 2.20 and 2.39 Å; nearest metal Zn at 3.03 Å", "moved_from_there_Å": 0.81, "s_electrons_gained_in_r²SCAN": 0.26, "in_the_perfect_film_in_r²SCAN": {"C_Q_MHz": -252, "η": 0.36}, "C_Q_MHz": {"r²SCAN": -435, "LAK": -446, "HSE06": -462}, "η": {"r²SCAN": 0.84, "LAK": 0.81, "HSE06": 0.81}}], "other_atoms_within_4_Å": {"columns": "the atom (and its neighbours), its distance from the defect in Å, C_Q in MHz in the perfect film in r²SCAN, the same here in r²SCAN, LAK and HSE06, and η here in r²SCAN", "rows": ["Zn 63 (3 O, was 4 O) 2.43 31.2 59.1 60.0 60.1 0.23", "Zn 59 (3 O, was 4 O) 2.52 23.3 49.3 50.0 50.3 0.73", "O 87 (Ga3) 2.79 5.29 5.17 4.80 5.39 0.45", "O 88 (In2Zn) 2.80 5.32 5.48 5.11 5.70 0.33", "O 109 (InGaZn) 2.84 4.93 5.05 4.63 5.31 0.55", "O 76 (In2Zn) 2.86 4.66 4.29 3.90 4.46 0.28", "O 155 (In3) 2.88 3.54 4.52 4.08 4.73 0.77", "O 79 (InGa2) 3.01 5.55 5.00 4.61 5.26 0.53", "Ga 41 (4 O) 3.28 -9.5 -9.2 -9.1 -9.5 0.72", "O 92 (InZn2) 3.41 5.24 4.66 4.08 4.93 0.56", "In 8 (6 O) 3.48 181 152 152 163 0.93", "O 122 (InGaZn) 3.59 -4.02 -4.67 -4.30 -4.82 0.80", "O 125 (InGaZn2) 3.61 -2.36 -1.70 -1.61 -1.82 0.48", "O 113 (InGa2) 3.69 5.02 5.35 4.89 5.63 0.48", "O 94 (InGa2, was In2Ga2) 3.88 4.40 4.59 4.32 4.79 0.10", "Zn 69 (4 O) 4.00 -27.7 -27.6 -27.8 -29.1 0.41"]}, "run_times": ["r²SCAN ground state, with core levels and field gradients, in VASP, 2 runs (168 atoms): 799 to 1,071 s each on 16 vCPUs (AMD EPYC).", "LAK ground state, with core levels and field gradients, in VASP (168 atoms): 1,112 s on 16 vCPUs (AMD EPYC).", "HSE06 ground state, with core levels and field gradients, in VASP (168 atoms): 4,480 s on 16 vCPUs (AMD EPYC)."]}